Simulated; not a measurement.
{"material": "amorphous Ni₇₁Nb₂₉", "nominal_atomic_percent": {"Nb": 29.0, "Ni": 71.0}, "how_its_cells_were_made": "The learned potential PET-MAD-S 1.6 cooled 6 melts of about 100 atoms (starting temperature 1800 to 2000 K) at 14 to 46 K/ps, with its pressure corrected to DFT's, to 45% of their starting temperature, and then to 300 K in a few ps. VASP, in r²SCAN at one k-point, with collinear spin from a ferromagnetic start, then relaxed each glass's atoms and volume at 0 K. So fast a quench leaves more disorder than a real glass has, and the composition may really crystallise or unmix.", "cell": "Number 5 of 6. One cell's values scatter about the glass's.", "atoms_in_the_cell": {"Nb": 28, "Ni": 69}, "structure": {"method": "A learned potential's quench, relaxed in r²SCAN by VASP.", "cubic_cell_side_angstrom": 10.692, "positions_angstrom": {"Nb": [[6.22, 1.36, 10.56], [2.13, 5.48, 5.77], [9.47, 10.45, 3.11], [3.86, 8.42, 9.34], [5.15, 7.37, 1.62], [2.91, 3.99, 9.66], [0.73, 7.73, 0.88], [10.49, 2.56, 1.93], [5.01, 4.92, 7.58], [0.11, 5.32, 3.31], [9.32, 6.84, 9.65], [4.43, 9.09, 3.86], [1.81, 10.23, 7.92], [5.96, 0.03, 7.86], [4.19, 4.86, 1.41], [9.93, 9.7, 9.65], [3.21, 2.12, 4.81], [6.87, 9.55, 2.03], [8.42, 7.05, 6.76], [0.34, 9.59, 5.29], [6.79, 7.78, 10.1], [7.56, 4.22, 6.25], [9.87, 2.55, 7.44], [8.39, 3.41, 10.44], [8.33, 6.93, 1.97], [3.03, 0.43, 1.88], [6.36, 5.09, 3.39], [6.46, 2.3, 4.34]], "Ni": [[6.27, 6.27, 5.72], [5.4, 0.8, 2.55], [8.53, 5.94, 4.39], [8.56, 8.38, 4.36], [3.11, 8.69, 1.25], [6.81, 5.43, 0.7], [1.83, 2.02, 8.48], [1.82, 1.92, 0.2], [5.66, 3.87, 10.07], [8.87, 0.92, 0.58], [0.72, 3.19, 4.53], [1.28, 7.97, 9.14], [3.58, 0.96, 7.1], [2.27, 7.8, 4.55], [4.64, 4.34, 5.14], [7.06, 2.97, 8.32], [10.12, 4.77, 5.94], [1.55, 4.64, 1.17], [4.51, 3.02, 3.01], [8.1, 1.74, 2.65], [2.81, 6.13, 8.25], [8.27, 0.95, 8.8], [4.62, 2.35, 8.72], [6.41, 8.86, 5.89], [6.48, 7.59, 3.81], [5.81, 7.57, 7.8], [10.29, 8.52, 7.47], [9.66, 1.31, 5.03], [7.46, 10.01, 10.31], [8.57, 9.94, 6.07], [4.3, 6.42, 3.87], [2.32, 6.72, 2.47], [5.01, 9.88, 0.41], [1.07, 0.92, 3.7], [4.9, 6.12, 9.76], [0.88, 5.69, 9.75], [0.16, 3.53, 10.0], [10.5, 7.85, 3.16], [8.47, 4.3, 2.23], [7.94, 9.04, 8.16], [0.29, 6.35, 7.57], [9.31, 4.73, 8.29], [2.82, 6.54, 0.06], [4.06, 7.02, 6.19], [3.12, 3.4, 6.97], [5.12, 0.34, 5.36], [10.66, 7.06, 5.35], [1.62, 9.39, 2.95], [1.2, 1.42, 6.16], [7.14, 10.53, 4.26], [2.64, 4.62, 3.61], [8.91, 3.43, 4.34], [4.14, 9.26, 6.88], [4.14, 2.42, 0.71], [10.63, 1.24, 9.65], [1.94, 8.02, 6.82], [6.41, 3.12, 1.6], [7.64, 1.48, 6.41], [2.17, 2.71, 2.43], [5.41, 2.52, 6.54], [10.15, 0.22, 7.4], [1.76, 9.98, 10.4], [10.0, 5.28, 0.79], [3.62, 0.48, 9.62], [1.05, 4.16, 7.75], [0.39, 0.12, 1.32], [2.71, 10.28, 5.22], [9.21, 9.0, 1.14], [7.15, 5.49, 8.85]]}}, "density": {"method": "The volume that VASP's r²SCAN gave after the learned potential's quench.", "known_error": "Against 31 measured amorphous metals it was 3% high on average, and its root-mean-square error in a change was 9%.", "g_per_cm3": 9.04}}